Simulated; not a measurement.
{"formula": "Ti", "space_group": "P6_3/mmc", "property": "dilute substitutional solute", "of": {"solute": "Ag"}, "method": {"name": "r²SCAN supercell, relaxed in a fixed cell and corrected for its strain", "program": "dft", "known_error": "In pure non-magnetic metals, plain r²SCAN missed 22 measured heats of solution by 0.13 eV on average and up to 0.5, 32 changes of volume by 0.6 Å³ and up to 3.8, with transition metals' the worst, and 18 bindings with a vacancy by 0.07 eV and up to 0.2, and all three heats at saturation were 0.3 to 0.7 eV too high."}, "notes": ["Those differ slightly, which adds to the error of any difference between the runs, and can by itself fail a check.", "One atom of Ag took the place of one of Ti in a supercell of 48 atoms that repeats every 9.3 Å, and the atoms were relaxed in the fixed cell.", "No site between the atoms was calculated. Each relaxation kept its starting symmetry, so a lower form with less would have been missed. Zero-point motion and the entropy of vibrations are left out.", "The remaining notes are on the crystal's structure and ground state.", "A real form can lie above another if it is made at high pressure or temperature. DFT can also misrank two forms, as r²SCAN puts rutile above anatase, and hcp Co above bcc."], "caution": "Some of these results are doubtful; see the notes after them.", "structure": {"cell": {"a": 2.936, "c": 4.638}, "sites": [["Ti", "2c", "1/3", "2/3", 0.25]], "relaxed_in": "r²SCAN", "starting_structure": "a measured one from the Crystallography Open Database"}, "values": {"replaces": "Ti", "heat_of_solution_from_its_element_eV": 0.34, "heat_of_solution_at_saturation_eV": 0.47, "change_of_volume_Å3_per_solute_atom": -0.8, "strongest_binding_with_a_neighbouring_vacancy_eV": 0.33}, "ground_state": {"method": "r²SCAN", "program": "dft", "energy_above_hull_meV_per_atom": 22, "magnetic_order": "none"}, "notes_on_the_results": {"notes": ["Its heat of solution is 0.34 eV, counted from fcc Ag (space group Fm-3m). At saturation the heat is 0.47 eV, with a chemical potential, counted from the element at 0 K, of −0.13 eV for Ag, in equilibrium with solid Ti₂Ag from the Materials Project. The higher that is, the less dissolves.", "Relaxing moves the nearest atoms: 12 Ti by 0.01 Å outwards on average. By the cell's stress and the host's bulk modulus, each atom of Ag would shrink the crystal by 0.8 Å³, or 5% of a mean atom's volume. The Ag has next to no moment.", "Its binding energy with a vacancy of Ti at 2.87 Å is 0.33 eV, so they attract. There the Ag moves 0.02 Å towards the empty site. With other neighbours it is 0.12 eV for Ti at 2.94 Å. Each is counted from the solute and the vacancy in cells of their own, with every cell corrected for its strain.", "With the vacancy, the cell has a net moment of 1.1 μB, which the real crystal may lack, and the binding energy is that of this magnetic state.", "The remaining notes are on the crystal's structure and ground state.", "The crystal lies 22 meV per atom above another structure of this formula, one from the Materials Project in space group P6/mmm."]}, "run_times": {"this_property": ["Choice of a supercell: 3 s on 16 vCPUs (AMD EPYC).", "r²SCAN single point, 3 runs (2 atoms, 6,048 k-points): 6 to 9 s each on 4 vCPUs (AMD EPYC), summing to 24 s.", "r²SCAN single point, 7 runs: from 54 s (48 atoms, 3×3×3 k-mesh, spin-polarised) to 7.5 min (47 atoms, 252 k-points, spin-polarised) on 16 vCPUs, summing to 26 min.", "r²SCAN single point, 2 runs (47 atoms, 252 k-points, spin-polarised): 9.0 to 11 min each on 32 vCPUs (AMD EPYC).", "r²SCAN relaxation in a fixed cell, 11 runs (3×3×3 k-mesh): from 36 s (48 atoms, 3 steps) to 4.4 min (47 atoms, spin-polarised, 4 steps) on 16 vCPUs (AMD EPYC), summing to 17 min.", "r²SCAN single point (47 atoms, 3×3×3 k-mesh, spin-polarised): 9.6 min on 16 vCPUs (AMD EPYC).", "Together these used 25 vCPU-hours.", "Its runs, timed or not, include those on the perfect crystal, but not any shared ones behind its elements' energies and its competing phases."]}}